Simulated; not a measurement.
{"formula": "Zn3CrN4", "space_group": "Pmn2_1", "property": "lattice thermal conductivity", "of": {"temperature_K": 300}, "method": {"name": "the phonons' Boltzmann equation with three-phonon, four-phonon and isotope scattering, and wave-like tunnelling between branches, on forces from r²SCAN", "program": "The DFT code, phono3py 4.13 and FourPhonon 1.3, with our own scripts for the force constants", "known_error": "In our test of r²SCAN near 300 K on 44 crystals that are bonded in three dimensions, it lay typically 13% above single crystals' measured values and 50% above polycrystals', and one in ten was off by a factor of 2."}, "notes": ["The conductivity is a mean over directions, for the perfect lattice as it is at 0 K, whether or not that survives to this temperature.", "The force constants were fitted to the forces in 86 randomly displaced supercells, with Born charges found by perturbation theory with r²SCAN.", "The strongest bonds set the cubic forces' share, which says little of a loosely held atom.", "The carriers' medians are weighted by the heat that each mode carries, and that of the free path needn't be the product of the other two. These medians follow whichever modes still carry the heat, so more scattering can raise them.", "Branches are counted from the lowest at each wavevector.", "The phonons' mesh has 441 wavevectors, and a listed mode's share of the heat is that of all its equivalent wavevectors together. The modes nearest Γ also stand for the longer waves that the mesh misses, so their shares, and those of the lowest frequencies, depend on the mesh.", "Tunnelling between branches is in the conductivity, and is left out of the shares of the heat and of the medians.", "The grains' walls are taken to scatter every phonon. The values by axis within one grain include tunnelling.", "The crystal is taken as perfectly ordered, and any mixing of its elements on one kind of site, as in a solid solution, would usually lower the conductivity, and greatly if their masses differ widely.", "An element's sites are numbered in the order in which the structure lists them.", "Wavevectors q are in the reciprocal axes of the conventional cell.", "The remaining notes are on the crystal's structure and ground state.", "The gap in r²SCAN is typically 20 to 30% too narrow, by our tests."], "structure": {"cell": {"a": 6.318, "b": 5.481, "c": 5.21}, "sites": [["Zn", "2a", 0, 0.1594, 0], ["Zn", "4b", 0.248, 0.3296, 0.4973], ["Cr", "2a", 0, 0.8273, 0.5013], ["N", "2a", 0, 0.1265, 0.6131], ["N", "2a", 0, 0.8252, 0.1707], ["N", "4b", 0.2284, 0.6779, 0.6124]], "relaxed_in": "r²SCAN", "starting_structure": "a calculated one from the Alexandria database"}, "values": {"conductivity_W_per_m_K": 29, "conductivity_by_axis_W_per_m_K": {"a": 29, "b": 27, "c": 31}, "isotopically_pure_conductivity_W_per_m_K": 30, "conductivity_in_100_nm_grains_W_per_m_K": 9.0, "conductivity_by_axis_within_one_100_nm_grain_W_per_m_K": {"a": 8.9, "b": 8.0, "c": 10}, "frequency_below_which_heat_is_carried_in_100_nm_grains_cm-1": {"50%": 85, "90%": 180}, "percent_of_heat_by_the_lowest_three_branches_in_100_nm_grains": 75, "lattice_thermal_diffusivity_mm2_per_s": 11, "isochoric_heat_capacity_MJ_per_m3_K": 2.71, "heat_carriers": {"median_free_path_nm": 350, "median_speed_km_per_s": 3.2, "median_lifetime_ps": 69, "percent_of_heat_capacity_that_carries_half_the_heat": 0.41}, "frequency_below_which_heat_is_carried_cm-1": {"50%": 59, "90%": 105}, "percent_of_heat_by_frequency_cm-1": {"0 to 40": 25, "40 to 60": 27, "60 to 80": 22, "80 to 100": 14, "100 to 120": 5, "120 to 140": 1, "over 140": 5}, "percent_of_heat_by_branch": {"1": 33, "2": 33, "3": 26, "4": 2, "5": 0, "6": 0, "7 to 48": 6}, "modes_that_carry_the_most_heat": [{"branch": 3, "at": "q = (1/7, 0, 0)", "equivalent_wavevectors": 2, "frequency_cm-1": 51, "speed_km_per_s": 6.5, "lifetime_ps": 160, "percent_of_heat": 4.4}, {"branch": 3, "at": "q = (0, 1/7, 0)", "equivalent_wavevectors": 2, "frequency_cm-1": 59, "speed_km_per_s": 6.5, "lifetime_ps": 120, "percent_of_heat": 3.8}, {"branch": 2, "at": "q = (1/7, 0, 0)", "equivalent_wavevectors": 2, "frequency_cm-1": 27, "speed_km_per_s": 3.5, "lifetime_ps": 420, "percent_of_heat": 3.2}, {"branch": 3, "at": "q = (1/7, 0, 1/9)", "equivalent_wavevectors": 4, "frequency_cm-1": 69, "speed_km_per_s": 6.4, "lifetime_ps": 71, "percent_of_heat": 3.1}, {"branch": 3, "at": "q = (1/7, 1/7, 1/9)", "equivalent_wavevectors": 8, "frequency_cm-1": 88, "speed_km_per_s": 6.0, "lifetime_ps": 43, "percent_of_heat": 3.1}, {"branch": 3, "at": "q = (0, 0, 1/9)", "equivalent_wavevectors": 2, "frequency_cm-1": 53, "speed_km_per_s": 7.3, "lifetime_ps": 95, "percent_of_heat": 2.9}, {"branch": 2, "at": "q = (0, 0, 1/9)", "equivalent_wavevectors": 2, "frequency_cm-1": 23, "speed_km_per_s": 3.2, "lifetime_ps": 490, "percent_of_heat": 2.9}, {"branch": 3, "at": "q = (1/7, 1/7, 0)", "equivalent_wavevectors": 4, "frequency_cm-1": 75, "speed_km_per_s": 6.1, "lifetime_ps": 66, "percent_of_heat": 2.9}], "heat_capacity_weighted_anharmonic_linewidth_percent_of_frequency": 1.6, "cubic_forces_at_classical_thermal_displacements_percent_of_harmonic": 16, "four_phonon_percent_of_heat_carrying_phonons_scattering": 6, "tunnelling_percent_of_conductivity": 1}, "ground_state": {"method": "r²SCAN", "program": "dft", "energy_above_hull_meV_per_atom": 0, "magnetic_order": "none"}, "notes_on_the_results": {"notes": ["The conductivity would be 6% higher without four-phonon scattering, and unchanged in the relaxation-time approximation.", "Our own correction for the longest sound waves, which phono3py's mesh samples poorly, gives 20% of the conductivity.", "By the fitted force constants, the lowest optical mode at Γ is 108 cm⁻¹, moving the atoms mostly along a, with 90% of its kinetic energy on Zn (89% on Zn2); and the lowest mode of the waves that double the cell, at q = (0, 1/2, 0), is 75 cm⁻¹, moving the atoms mostly along a, with 72% of its kinetic energy on Zn (46% on Zn2 and 26% on Zn1), 15% on N and 13% on Cr. A mode can be low because its atoms are heavy, so these shares needn't show which atom is held most loosely.", "A separate calculation of its harmonic spectrum, by frozen waves, found no imaginary mode at its own wavevectors."]}, "run_times": {"this_property": ["Drawing of randomly displaced supercells: 2 s on 4 vCPUs (Intel Xeon).", "r²SCAN single point, 90 runs: from 8 s (48 atoms, 12 k-points) to 29 s (80 atoms, 18 k-points) on 16 vCPUs (AMD EPYC), summing to 22 min.", "r²SCAN DFPT permittivity and Born charges with their ground state (16 atoms, 96 k-points, further k-points of its own for the field's response): 17 s on 16 vCPUs (AMD EPYC).", "phono3py and FourPhonon, phonon Boltzmann transport with three-phonon scattering and randomly sampled four-phonon processes, after a fit of force constants to given forces (16 atoms, 441 three-phonon q-points): 3.0 min on 16 vCPUs (AMD EPYC).", "Together these used 6.7 vCPU-hours."]}}